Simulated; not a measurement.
{"formula": "Zn2Sn2As3N", "space_group": "C2", "property": "point defect", "of": {"defect": "Al on Zn's site"}, "method": {"name": "HSE06 supercell at one k-point, with the atoms held where r²SCAN left them after a search in PBEsol, and corrected for its size", "program": "VASP 6.6.1, with our DFT code for the band gap and the permittivities, and pydefect 0.10.1 for the correction", "known_error": "Twenty donors' levels were 0.13 eV from measured ones on average, but the eight deeper than 0.1 eV were 0.3 off and the worst 1.2; those tests had no host whose gap r²SCAN closes."}, "notes": ["Charges from +1 to −1 were calculated, in a supercell of 48 atoms whose images lie 10.5 Å apart. There, at one mean-value k-point, away from Γ, VASP relaxed ten defect structures with PBEsol, and then, with r²SCAN, the best at each charge that the defect held. A relaxation stops, often at its first step in the second functional, once it is predicted to gain under 4 meV more in the first or 8 meV in the second, and that gain is counted. One that runs out of steps may have up to 50 meV left. The size correction (after Kumagai and Oba) uses a static permittivity of 16 to 21 by axis, from our DFT code's perturbation theory with r²SCAN. That functional gives this crystal next to no gap, so the permittivity is a rough one, from a coarse k-mesh that avoids the points of high symmetry.", "A shallow level's depth isn't the hybrid's own, since the model takes its mass and permittivity from the study in r²SCAN.", "The values leave out spin–orbit coupling."], "caution": "Some of these results are doubtful; see the notes after them.", "structure": {"cell": {"a": 12.356, "b": 5.621, "c": 5.576, "beta": 116.45}, "sites": [["Zn", "4c", 0.1066, 0, 0.8103], ["Sn", "4c", 0.1169, 0.4271, 0.3949], ["As", "2a", 0, 0.7284, 0], ["As", "4c", 0.2488, 0.7098, 0.7829], ["N", "2b", 0, 0.2142, 0.5]], "relaxed_in": "r²SCAN", "starting_structure": "a calculated one from the Open Quantum Materials Database"}, "values": {"host_band_gap_eV": 0.28, "stable_charges": [1, 0], "further_charges_may_be_stable": true, "transition_levels": [{"charges": "+1/0", "above_valence_band_eV": 0.28, "below_conduction_band_eV": 0.0, "kind": "shallow donor"}]}, "ground_state": {"method": "r²SCAN", "program": "our DFT code", "energy_above_hull_meV_per_atom": 92, "magnetic_order": "none"}, "notes_on_the_results": {"notes": ["VASP then ran HSE06 on two of the defect's structures and on the perfect cell, with the atoms held. Those are the states that were stable in r²SCAN or might become so, and the hybrid hasn't tested any other charge. The valence-band top is the perfect cell's highest level, moved by r²SCAN's step from its k-point to the true top, and the gap of 0.3 eV is HSE06's by our DFT code.", "As the Fermi level rises through the gap, the defect's charge goes from +1 to 0. (+1/0) is shallow: no deeper state of its electron was found, and a hydrogen-like model with a calculated band mass of 0.072 free-electron masses binds it by under 0.01 eV. No negative state was found to be stable in the gap.", "Counting from the valence-band top, the study from r²SCAN's energies, in the same gap, has (+1/0) shallow, under 0.01 eV from the conduction-band bottom by a hydrogen-like model.", "At a charge of +1, it has 1 N at 1.92 Å and 3 As at 2.45 to 2.50 Å, where Zn had 1 N at 2.04 Å and 3 As at 2.45 to 2.53 Å.", "In HSE06 some of the charge is in a band at a charge of 0, so that state is left out.", "At a charge of −1 the extra electrons spread widely from each of the search's usual starting structures that settled in PBEsol, whose conduction band lies too low. So four distorted starting structures were relaxed again at a k-point where that band lies 0.54 eV higher. The lowest structure that kept those electrons localised gave no such state back at the usual k-point, with its atoms held. A DX centre isn't ruled out.", "These further numbers aren't settled. A state at a charge of 0 isn't counted, since some of the charge is in a band. If it is counted, then by HSE06's own states, at +1 and 0, (+1/0) lies 0.79 eV inside the conduction band. The energy of so spread an electron depends on the cell. At its one k-point, the perfect crystal's lowest empty level lies 1.12 eV above the conduction-band bottom, and the electron gains up to 0.13 eV by exchange with itself.", "With so narrow a gap in r²SCAN the bands are far from parabolic, so the band mass is rough, and so is a shallow level's depth. Only the nearest neighbours are listed, so longer bonds may be left out.", "In r²SCAN the crystal's bands meet or nearly do, so its step to the valence-band top is rough.", "The remaining notes are on the crystal's structure and ground state.", "The ground state's bands, in r²SCAN, touch or overlap only slightly, and that functional can close a real gap."]}, "run_times": {"this_property": ["Our DFT code, r²SCAN single point (8 atoms, 48 k-points): 9 s on 4 vCPUs (Intel Xeon Platinum 8488C).", "Our DFT code, HSE06 single point with band energies, 3 runs (8 atoms, 5×5×5 k-mesh): from 2.7 min (bands at 2 k-points) to 3.3 min (bands at 5 k-points) on 16 vCPUs (AMD EPYC), summing to 9.0 min.", "Our DFT code, r²SCAN single point with band energies (8 atoms, 135 k-points, bands at 4 k-points): 19 s on 4 vCPUs (Intel Xeon Platinum 8488C).", "Our DFT code, r²SCAN DFPT permittivity and Born charges with their ground state (8 atoms, 48 k-points): 7.2 min on 4 vCPUs (AMD EPYC).", "Our DFT code, r²SCAN DFPT Γ-point phonons with their ground state (8 atoms, 48 k-points): 38 min on 4 vCPUs (Intel Xeon 6975P-C).", "pydefect, finite-size charge corrections, 11 runs: 2 to 3 s each on 4 vCPUs, summing to 23 s.", "Its runs, timed or not, include those on the perfect crystal, and the semilocal search for the defect's structures."]}}